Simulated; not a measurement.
{"film": "Mo5Si3", "face": "Mo₅Si₃(110)", "precursor": "MoO2Cl2", "co_reactants": ["SiH3N(CH3)2"], "about": "A calculated cycle of thermal atomic layer deposition (ALD), in growth on one face of the film itself, so it says nothing of nucleation on another material. Its values are calculated, and use a measurement only where they say so. The precursor and the process may never have been tried, and volatility wasn't calculated. * marks an adsorbed species, (g) a gas and (s) a solid. Formulas show which atoms are joined, and no multiple bonds.", "caveat": "In rev-vdW-DF2's tests of this slab with Cl, CO and an adatom, a finer k-mesh than the energies' moved an energy of adsorption by up to 0.01 eV (0.7%), a wider cell (where the site was the same) by 0.010 eV (0.5%), and more held layers by 0.11 eV (5.8%), where the percentages are of those energies' mean size.", "series": ["Thermal ALD on Mo₅Si₃(110) with SiH3N(CH3)2, in which the metal's precursor changes", "Thermal ALD on Mo₅Si₃(110) from MoO2Cl2, in which the co-reactant changes", "Thermal ALD from MoO2Cl2 and SiH3N(CH3)2, in which the film or its face changes"], "conditions": "MoO2Cl2 at 10 Pa for 2 s, then SiH3N(CH3)2 at 100 Pa for 10 s, each followed by 5 s in vacuum.", "method": {"slab": "The slab was cut from the crystal at rev-vdW-DF2's lattice (a = 9.661, c = 4.905 Å), and is 6.8 Å thick, with its lowest 39% of atoms held and Si outermost. In rev-vdW-DF2 it had the lowest surface energy of 18 endings of 3 low-index faces that aren't polar, each in its smallest cell, at chemical potentials midway between those of the film's equilibria with its two neighbouring solids.", "dft": "Plane-wave PAW DFT in our DFT code. Each adsorbed fragment and each step was calculated alone on a slab about 11 to 14 Å wide. Learned potentials proposed poses and paths, and rev-vdW-DF2 gave the structures and the adsorbates' harmonic vibrations. r²SCAN+rVV10, optB88-vdW and RPBE are single points on those. optB88-vdW is close kin to rev-vdW-DF2, so their agreement shows little. RPBE has no dispersion, and can leave a molecule unbound on those structures, which acts as a false barrier to its landing, so its kinetics means little for bulky precursors.", "network": "The steps were listed by rule: the loss of each ligand, the scissions of small fragments, chosen transfers of H and of ligands, and the ways to volatile products. A step outside that list may be faster. A metal complex or silane that any of our cycles doses is taken only in the pose in which it lands, even where a step makes it on the face. Some have a form that is lower by 0.2 to about 2 eV, so such a step can be far too slow. A larger ligand breaks down only by the one or two routes that a rough search with the learned potential PET-MAD found easiest, and takes H in one order. That choice matters: for one Ru precursor, adding other cycles' carbon fragments cut the growth 7 to 600 times, and the precursor's own deposition thousands of times.", "rates": "Harmonic transition-state theory, on the adsorbates' own modes less a saddle's lowest, with those under 50 cm⁻¹ raised to that, and ideal gases with their full entropy. There's no tunnelling, and equivalent paths count once. Diffusion and a molecule's landing in its adsorbed state are assumed to have no barrier. An atom joins or leaves a solid, with no barrier, as a bare adatom. On a flat face a lone one usually lies well above the solid, so the last ligand may leave more easily at a real step or island. A metal atom can also do so with one of the face's O, as at a kink, and in a further run with one halogen. Either can give etching, which may or may not be real. Where DFT's layers of a compound film's own elements, or of Al or Zn, gather into islands, atoms also pass straight between those and the solids, which can speed etching as well as growth, though a step's values are a lone adatom's. Other atoms first have to leave theirs.", "simulation": "Our own mean-field rate equations, with 15 sites a nm² and nothing fitted to measurements, ran from the clean face for up to 100 cycles. Residues can go on building up for thousands, so even a growth that isn't marked as still changing may later fall, or stop. By-products never return, one with a metal, Si or B but no C or H leaves no faster than its vapour pressure in that functional allows (where it isn't also a reactant, and the calculated solids and 100 Pa of O2 can make it up; RPBE's is often many powers of ten above the others', and can give false etching), and the face keeps its structure. In a cycle, residues stay on top and block the face, and a solid that their chemical potentials favour is only noted. The precursor was also run by itself, on the steps that all its cycles on this face share, and once more with its metal's carbides, nitrides, oxides and phosphides free to grow and one atomic layer of the film within reach. Any carbon of its own can also become graphite, with no barrier, in a third such run, and in no other. In those three its own O, and its N except on a nitride, are crowded as its other fragments are. No other solid has a surface of its own, so the model can miss the growth of an oxide that ends a real window. The cycles ended sooner only where they repeated exactly, or were very slow to integrate. Any others are marked as still changing if their deposit varied by over 5% plus 0.005 atoms a nm² in the last 30, unless they swing. A swing's mean can depend on the time steps. The metal and each calculated compound of the film's two elements can grow, with no barrier to nucleation or to mixing, though a bare metal atom reaches a compound only through its pure solid, and one atomic layer of the earlier film can react in each cycle, or in the whole of a reactant's run by itself. Many windows rest on that depth. Si or B that nothing takes up stays adsorbed, so its dose limits itself by assumption. Bare foreign adatoms that are under 1e-20 a site name no solid, unless the face also holds islands of them, or bare carbon chains.", "crowding": "A fragment's binding weakens as in DFT's layers of it, or of one with the same two or more atoms other than H, and steeply beyond the densest, which a small cell can make too sharp for a large ligand. Any other, and NH3, is raised by the layer's spreading pressure times its van der Waals footprint, and if it's volatile by at most its binding. Any attraction in DFT's layers is left out, unless single atoms gather into islands. A gas with a calculated vapour pressure counts as volatile above 1e-4 Pa, a sharp switch that can itself start or stop the growth. Only this cycle's own layers lend their curves, so another cycle on this face may crowd the same fragment differently. A molecule that may lie on top of the layer takes almost no room, so one that evaporates slowly can pile up past a layer. A metal complex's saddle is raised as its reactants are, and any other by the mean of its two sides. There are no hydrogen bonds between unlike species, so NH3 and H2O are hindered too much. In 5678 of our rev-vdW-DF2 calculations of a fragment or a saddle in a layer of another, made after this rule was chosen, the mean rise was 0.52 eV, and 0.80 eV by this rule, whose mean error was 0.50 eV (77% of the rises' mean size). 40% of those layers were of O, CO, Cl or F, and 75% on pure metals. A full layer can jam, since a step's products need their whole size in it, which can give a false lack of growth. Growth can be very sensitive to those sizes: making one residue 7% smaller cut one cycle's a hundredfold, and giving fragments that differ only in H their own sizes, in place of one, moved some onsets by over 200 K, in several functionals alike. The model also assumes that H crowds only H, that bare metal atoms crowd only each other, that a co-reactant's own O, N, halogen, Si, B, Al or Zn species crowd only each other (but for O beside a halide or oxide precursor), and that all the rest crowd each other. In DFT's layers those groups do crowd each other. The assumption stands in for a real layer's defects and for reactions on top of it, so the groups' amounts can add up to more than a real face holds. One further run has a single group. Where a layer was calculated in two cells, and its lone fragment binds more strongly in the wider one than in the narrower, that gain is left out, as is any smaller repulsion."}, "checks_against_measurements": ["This model missed our pass mark against published processes (70% of each outcome right, and temperatures within 50 K, better than guessing their median and 75% in order). So did an earlier version, whose cases guided its changes. It ran at its own doses, on flat faces, and is fitted to no case, but wasn't built blind to any. Growth counted, self-limited or not, at any temperature that the paper tried, unless one foreign solid stayed favoured. The figures are rev-vdW-DF2's. Its new cases are too few for a pass. Of 6 processes that grew the metal, it grew it in 3, but all of those are just old cases with one more dose. In 6 that grew an oxide or a nitride, it grew no metal, but nothing else either. For 7 precursors, its temperatures of decomposition were a mean 219 K from the published ones (42% of the absolute temperature; +162 K with its sign), or 120 K (23%; +40 K) if their carbon can become graphite, against 85 K for guessing their median. Many of the published ones are only upper bounds, and one is disputed. On the old cases, which are no test of the changes, it grew the metal in 19 of the 24 that did (RPBE in 4, and rev-vdW-DF2 in 2 if every adsorbate crowds every other), and wrongly in 3 of the 11 that didn't. It was off by 78 K (16%; +58 K) in 18 lowest reported temperatures of growth, against 47 K for guessing, and by 267 K (50%; +255 K) in 8 of decomposition, or 126 K (24%; +37 K) with graphite, against 86 K. Temperatures outside 50 to 650 °C count as those ends, and without graphite 9 of the 15 precursors didn't decompose below 650 °C. Most of the processes that grew the metal burn the ligands of Ru, Rh or Ir, and none confirms the model's growth from a chloride, or of a silicide or an aluminide.", "The model also missed our pass mark on published processes for Co, Cu, Ni, Pt, W and four nitrides, with no silicide or aluminide among them. They were listed beforehand, but the model was then changed after runs on closely related cycles, and a few weren't calculated. In rev-vdW-DF2 it grew the metal in 13 of 15 that did (7 if every adsorbate crowds every other, and 4 in RPBE), though two of those were only a Cu precursor's own decomposition. The count stayed at 13 until more of nitrogen's steps were added, which made it 14, but that came after these results had been seen, so the gain is no test. It grew the metal in just 2 of 12 more that had been set aside as poorer tests. It grew a conducting nitride in 2 of 10 that did, and only from 450 °C. Of 28 that gave an oxide, another nitride or nothing, it wrongly grew the conductor in 11 (4 with that crowding), and nothing in 14. With O₂ or O₃ as the only co-reactant, all 12 processes of Co, Cu, Ni and W really gave oxides, but it gave the metal in 7. It was off by a mean 122 K (23% of the absolute temperature; +89 K with its sign) in 11 lowest reported temperatures of growth, most of all on the nitrides, against 79 K for guessing their median. In 11 temperatures of decomposition, many only bounds and none on Cu or Ni, it was off by 264 K (51%; +264 K), or 135 K (26%; +84 K) with graphite, against 66 K. Those figures count as 650 °C the 2 that didn't grow below that, and the 7 that didn't decompose (1 with graphite).", "Against the tabulated enthalpies of 26 whole reactions of 12 precursors (halides, carbonyls and RuO₄), for each molecule of precursor, the mean absolute error was 1.57 eV (47% of the mean size) in rev-vdW-DF2, 1.59 (47%) in r²SCAN+rVV10, 1.94 (57%) in optB88-vdW and 1.76 (52%) in RPBE. Every one was too far uphill in every method, so the methods' spread doesn't show this error. VASP repeated three of them in all but RPBE, and was a further 0.05 to 0.36 eV uphill (2% to 13% of the error). In rev-vdW-DF2, 93 differences between them of over 0.3 eV (5.1 on average) were 15% off, and 95% had the right sign. So rev-vdW-DF2 missed our pass mark (0.5 eV and 15%). For 3 that burn two precursors' ligands, the mean absolute error was 5.53 eV (8.9% of the mean size) in rev-vdW-DF2, 4.46 (7.1%) in r²SCAN+rVV10, 5.67 (9.1%) in optB88-vdW and 4.88 (7.8%) in RPBE. So rev-vdW-DF2 missed our pass mark (the same).", "Against 15 barriers of small molecules on Ru, Rh, Ir and NiAl, derived from measurements (three are those of functionals that match molecular beams, one of them RPBE), the mean absolute error was 0.41 eV (46% of the mean size) in rev-vdW-DF2, 0.50 (55%) in r²SCAN+rVV10, 0.35 (39%) in optB88-vdW and 0.16 (18%) in RPBE. On average rev-vdW-DF2 put the 7 from the gas 0.56 eV (77%) too low, the 5 splittings on the surface 0.29 eV (31%) too low and the 3 recombinations 0.28 eV (22%) too high. In rev-vdW-DF2, 29 differences between them of over 0.2 eV (0.87 on average) were 58% off, and 86% had the right sign. So rev-vdW-DF2 missed our pass mark (0.2 eV and 25%, with differences under 50% off and 85% right in sign). RPBE met it. Trends between faces are barely tested. No measured case had a halogen, a precursor or a large ligand, or was on Mo or a silicide.", "Against 9 binding energies of H, O and small molecules on Ru, Rh and Ir, derived from measurements, the mean absolute error was 0.33 eV (29% of the mean size) in rev-vdW-DF2, 0.49 (43%) in r²SCAN+rVV10, 0.33 (29%) in optB88-vdW and 0.29 (25%) in RPBE. In rev-vdW-DF2, all of them were too strong. RPBE's error is mostly that of NH₃ and two alkanes, which it binds too weakly or not at all. In rev-vdW-DF2, 7 differences between them of over 0.2 eV (0.61 on average) were 25% off, and 100% had the right sign. So rev-vdW-DF2 missed our pass mark (0.2 eV and 25%, with differences under 50% off and 85% right in sign). Trends between faces are barely tested. No measured case had a halogen, a precursor or a large ligand, or was on Mo or a compound."], "this_network": {"fragments": 102, "steps": {"with a saddle": 164, "with no saddle on their lowest proposed path": 3, "with an estimated top": 8, "dropped, since a fragment of theirs falls apart by itself": 1}, "layers": 22}, "how_steps_are_given": "Each functional's list is the reaction energy and the barrier (electronic, in eV), and log10 of the rate constant per second at 200, 300 and 400 °C. All are for the bare face, and count from reactants that lie apart, so crowding changes them. A rate is the constant times each reactant's coverage, and a landing's is for one site at its dose's pressure. The bonds and the prefactor are rev-vdW-DF2's, and the prefactor goes with the electronic barrier at 300 °C. The lists of fastest steps rank only scissions, chosen transfers and desorption, and not additions or most other reverse steps, which may be faster.", "cycle": {"simulation": "rev-vdW-DF2's at 575 °C", "outcome": "self-limited growth, off the film's composition, with solid SiO2 favoured", "its last cycle's balance for each Mo atom, to two figures, without traces but with side reactions, which an endless supply of gas can make huge": "1.5 MoO2Cl2(g) + 5.4 SiH3N(CH3)2(g) → MoSi2(s) + 0.056 MoOCl3(g) + 0.48 MoOCl2(g) + 5.3 CH3NCH2(g) + 0.97 SiCl2(g) + 0.12 HCN(g) + 2.4 SiO(g) + 0.12 CO(g) + 11 H2(g)", "route": "One closed route along that cycle's net flows, for one unit of MoSi2. Others run beside it, so its net reaction needn't be the balance.", "net": {"reaction": "MoO2Cl2(g) + 5 SiH3N(CH3)2(g) → MoSi2(s) + 5 CH3NCH2(g) + SiCl2(g) + 2 SiO(g) + 10 H2(g)", "electronic energy, and free energy at 200, 300 and 400 °C with each gas at 1 bar, in eV": {"rev-vdW-DF2": [8.54, 0.04, -1.46, -2.98], "r²SCAN+rVV10": [10.25, 1.75, 0.25, -1.27], "optB88-vdW": [9.03, 0.53, -0.98, -2.49], "RPBE": [7.92, -0.58, -2.08, -3.6]}, "agreement": "The functionals disagree on the sign at 300 °C, where they differ by up to 2.33 eV, or 195% of its mean size.", "by_other_methods": {"about": "Enthalpy at 298 K, partly from measurement. The gases and the solid's free atoms are in each method, in Gaussians, with rev-vdW-DF2's vibrations. The atoms condense by their elements' measured enthalpies of sublimation (CRC Handbook, 2000), and a compound forms from its elements in rev-vdW-DF2. It has no spin–orbit coupling, whose lowering of a heavy atom would put deposition further downhill. No rate or simulation uses it. Against the tabulated enthalpies of 12 reductions of gaseous halides and oxides by H₂, the mean absolute error was 0.46 eV (20% of the mean size) in ωB97M-V, 0.55 (23%) in ωB97M(2) and 0.35 (15%) in CCSD(T). So ωB97M-V missed our pass mark (0.5 eV and 15%). On the 26 reactions by which the slabs' methods were checked, the mean absolute error was 0.72 eV (21% of the mean size) in ωB97M-V, 0.85 (25%) in ωB97M(2) and 0.32 (9.4%) in CCSD(T). On the 3 that burn ligands, the mean absolute error was 1.68 eV (2.7% of the mean size) in ωB97M-V, 1.68 (2.7%) in ωB97M(2) and 0.32 (2.1%) in CCSD(T) (on the 1 that gave a value). No scored case had Rh or Ir.", "enthalpy_at_25_°C_eV": {"CCSD(T)": 6.65, "ωB97M-V": 6.6, "ωB97M(2)": 7.51}}}, "doses": [{"dose": "MoO2Cl2", "sum": "MoO2Cl2(g) + 3 Si* → MoSi2(s) + SiCl2(g) + 2 O*", "steps": [{"step": "MoO2Cl2(g) → MoO2Cl2*", "rev-vdW-DF2": [-2.66, 0.0, 3.8, 3.7, 3.7], "r²SCAN+rVV10": [-3.02, 0.0, 3.8, 3.7, 3.7], "optB88-vdW": [-2.56, 0.0, 3.8, 3.7, 3.7], "RPBE": [-0.7, 0.0, 3.8, 3.3, 2.5]}, {"step": "MoO2Cl2* → MoO2Cl* + Cl*, with no saddle by assumption", "note": "Many starts of MoO2Cl2* fell apart as they relaxed on the learned potential PET-MAD, so the simulation lets it split and rejoin with no saddle, beside any path that has one. DFT didn't test that.", "reaction_energy_eV": {"rev-vdW-DF2": -0.79, "r²SCAN+rVV10": -0.76, "optB88-vdW": -0.82, "RPBE": -0.85}}, {"step": "MoO2Cl* → MoOCl* + O*", "rev-vdW-DF2": [-0.35, 0.42, 9.6, 10.4, 10.9], "r²SCAN+rVV10": [-0.39, 0.48, 8.9, 9.8, 10.4], "optB88-vdW": [-0.36, 0.37, 10.1, 10.8, 11.2], "RPBE": [-0.32, 0.12, 12.7, 12.9, 13.1], "bonds_at_the_saddle": "Mo–O 2.73 Å", "log10_prefactor": 14.0}, {"step": "MoOCl* → MoO* + Cl*", "note": "Its lowest proposed path only rose, with no saddle, so the barrier is a lower bound for that path.", "rev-vdW-DF2": [0.12, 0.19, 10.5, 10.9, 11.1], "r²SCAN+rVV10": [0.19, 0.21, 10.4, 10.7, 11.0], "optB88-vdW": [0.1, 0.17, 10.7, 11.0, 11.3], "RPBE": [-0.26, 0.14, 11.1, 11.3, 11.5], "log10_prefactor": 12.6}, {"step": "MoO* → Mo(s) + O*, as at a kink, with no saddle by assumption", "reaction_energy_eV": {"rev-vdW-DF2": -1.42, "r²SCAN+rVV10": -1.5, "optB88-vdW": -1.4, "RPBE": -0.92}}, {"step": "1/2 Mo(s) + Si* → 1/2 MoSi2(s)", "times": "2", "reaction_energy_eV": {"rev-vdW-DF2": -0.9, "r²SCAN+rVV10": -0.98, "optB88-vdW": -0.83, "RPBE": -0.88}}, {"step": "Cl* + Si* → SiCl*", "rev-vdW-DF2": [0.14, 1.08, 1.7, 3.7, 5.1], "r²SCAN+rVV10": [0.13, 1.22, 0.1, 2.4, 4.0], "optB88-vdW": [0.09, 1.03, 2.2, 4.1, 5.4], "RPBE": [-0.01, 0.91, 3.4, 5.1, 6.3], "bonds_at_the_saddle": "Si–Cl 2.17 Å", "log10_prefactor": 13.1}, {"step": "SiCl* + Cl* → SiCl2*", "rev-vdW-DF2": [0.33, 1.11, 1.0, 3.1, 4.5], "r²SCAN+rVV10": [0.36, 1.24, -0.3, 1.9, 3.6], "optB88-vdW": [0.3, 1.1, 1.1, 3.2, 4.6], "RPBE": [0.22, 1.1, 1.1, 3.1, 4.6], "bonds_at_the_saddle": "Si–Cl 3.04 Å", "log10_prefactor": 12.8}, {"step": "SiCl2* → SiCl2(g)", "rev-vdW-DF2": [2.56, 2.56, -9.5, -5.0, -1.8], "r²SCAN+rVV10": [2.89, 2.89, -12.9, -7.8, -4.2], "optB88-vdW": [2.55, 2.55, -9.4, -4.9, -1.7], "RPBE": [1.82, 1.82, -1.6, 1.6, 3.8], "log10_prefactor": 17.6}]}, {"dose": "SiH3N(CH3)2", "sum": "5 SiH3N(CH3)2(g) + 2 O* → 5 CH3NCH2(g) + 2 SiO(g) + 10 H2(g) + 3 Si*", "steps": [{"step": "SiH3N(CH3)2(g) → SiH3N(CH3)2*", "times": "5", "rev-vdW-DF2": [-1.5, 0.0, 5.0, 4.9, 4.9], "r²SCAN+rVV10": [-1.64, 0.0, 5.0, 4.9, 4.9], "optB88-vdW": [-1.41, 0.0, 5.0, 4.9, 4.9], "RPBE": [-0.54, 0.0, 5.0, 4.9, 4.4]}, {"step": "SiH3N(CH3)2* → SiH2N(CH3)2* + H*", "times": "5", "note": "Its lowest proposed path had no saddle. Any further barrier is the height of a pose on that path over the lowest one.", "rev-vdW-DF2": [-0.7, 0.0, 13.0, 13.1, 13.1], "r²SCAN+rVV10": [-0.7, 0.0, 13.0, 13.0, 13.1], "optB88-vdW": [-0.73, 0.0, 13.0, 13.1, 13.1], "RPBE": [-0.73, 0.0, 13.0, 13.1, 13.1], "log10_prefactor": 13.1}, {"step": "SiH2N(CH3)2* → SiHN(CH3)2* + H*", "times": "5", "rev-vdW-DF2": [-0.18, 0.71, 6.0, 7.3, 8.2], "r²SCAN+rVV10": [-0.24, 0.68, 6.4, 7.5, 8.4], "optB88-vdW": [-0.11, 0.74, 5.7, 7.0, 7.9], "RPBE": [-0.15, 0.7, 6.2, 7.4, 8.3], "bonds_at_the_saddle": "Si–H 1.87 Å", "log10_prefactor": 13.5}, {"step": "SiHN(CH3)2* → SiN(CH3)2* + H*", "times": "5", "rev-vdW-DF2": [-0.37, 0.49, 8.3, 9.2, 9.8], "r²SCAN+rVV10": [-0.38, 0.51, 8.0, 8.9, 9.6], "optB88-vdW": [-0.38, 0.47, 8.5, 9.3, 9.9], "RPBE": [-0.4, 0.48, 8.4, 9.2, 9.8], "bonds_at_the_saddle": "Si–H 2.96 Å", "log10_prefactor": 13.4}, {"step": "SiN(CH3)2* → N(CH3)2* + Si*", "times": "5", "rev-vdW-DF2": [0.06, 1.08, 0.4, 2.3, 3.7], "r²SCAN+rVV10": [0.1, 1.19, -0.8, 1.4, 2.9], "optB88-vdW": [0.12, 1.08, 0.4, 2.3, 3.7], "RPBE": [0.41, 1.5, -4.1, -1.3, 0.6], "bonds_at_the_saddle": "N–Si 2.24 Å", "log10_prefactor": 11.9}, {"step": "N(CH3)2* → CH3NCH2* + H*", "times": "5", "rev-vdW-DF2": [-0.28, 1.46, -1.0, 1.5, 3.2], "r²SCAN+rVV10": [-0.34, 1.46, -1.1, 1.4, 3.2], "optB88-vdW": [-0.23, 1.58, -2.3, 0.4, 2.3], "RPBE": [-0.11, 1.4, -0.4, 2.0, 3.7], "bonds_at_the_saddle": "C–H 1.42 Å", "log10_prefactor": 14.3}, {"step": "CH3NCH2* → CH3NCH2(g)", "times": "5", "rev-vdW-DF2": [2.3, 2.3, -5.1, -1.0, 1.9], "r²SCAN+rVV10": [2.45, 2.45, -6.7, -2.4, 0.7], "optB88-vdW": [2.28, 2.28, -4.9, -0.9, 2.0], "RPBE": [1.19, 1.19, 6.8, 8.8, 10.2], "log10_prefactor": 19.2}, {"step": "Si* + O* → SiO*", "times": "2", "rev-vdW-DF2": [0.19, 0.59, 6.7, 7.8, 8.6], "r²SCAN+rVV10": [0.29, 0.74, 5.2, 6.5, 7.5], "optB88-vdW": [0.12, 0.58, 6.9, 8.0, 8.7], "RPBE": [0.26, 0.59, 6.8, 7.8, 8.6], "bonds_at_the_saddle": "O–Si 2.30 Å", "log10_prefactor": 13.0}, {"step": "SiO* → SiO(g)", "times": "2", "rev-vdW-DF2": [2.32, 2.32, -7.3, -3.2, -0.3], "r²SCAN+rVV10": [2.62, 2.62, -10.6, -5.8, -2.6], "optB88-vdW": [2.24, 2.24, -6.5, -2.5, 0.3], "RPBE": [1.66, 1.66, -0.3, 2.6, 4.7], "log10_prefactor": 17.2}, {"step": "2 H* → H2*", "times": "10", "note": "Its top is the highest of several saddles.", "rev-vdW-DF2": [1.01, 1.18, 2.1, 4.3, 6.0], "r²SCAN+rVV10": [1.17, 1.29, 0.9, 3.4, 5.2], "optB88-vdW": [0.96, 1.14, 2.5, 4.7, 6.3], "RPBE": [0.86, 1.11, 2.8, 5.0, 6.5], "bonds_at_the_saddle": "H–H 0.76 Å", "log10_prefactor": 14.8}, {"step": "H2* → H2(g)", "times": "10", "rev-vdW-DF2": [0.06, 0.06, 11.4, 11.4, 11.3], "r²SCAN+rVV10": [0.05, 0.05, 11.5, 11.4, 11.4], "optB88-vdW": [0.07, 0.07, 11.3, 11.2, 11.2], "RPBE": [-0.01, 0.0, 12.2, 12.0, 11.8], "log10_prefactor": 11.9}]}]}, "competing_reactions": {"fastest_steps_of_each_reactant_and_ligand": {"MoO2Cl2*": [{"step": "MoO2Cl2* → MoO2Cl* + Cl*, with no saddle by assumption", "values": "as above"}, {"step": "MoO2Cl2* → MoOCl2* + O*", "rev-vdW-DF2": [-1.0, 0.25, 10.5, 10.9, 11.2], "r²SCAN+rVV10": [-1.06, 0.26, 10.3, 10.8, 11.1], "optB88-vdW": [-1.01, 0.18, 11.1, 11.5, 11.7], "RPBE": [-1.0, 0.02, 12.9, 12.9, 12.9], "bonds_at_the_saddle": "Mo–O 2.71 Å", "log10_prefactor": 13.1}, {"step": "MoO2Cl2* + Si* → MoO2Cl* + SiCl*", "rev-vdW-DF2": [-0.64, 0.53, 8.5, 9.5, 10.1], "r²SCAN+rVV10": [-0.62, 0.66, 7.0, 8.3, 9.1], "optB88-vdW": [-0.73, 0.4, 9.9, 10.6, 11.1], "RPBE": [-0.87, 0.12, 12.8, 13.1, 13.1], "bonds_at_the_saddle": "Mo–Cl 4.17 Å, Cl–Si 2.16 Å", "log10_prefactor": 14.1}, {"step": "MoO2Cl2* → MoO2Cl2(g)", "rev-vdW-DF2": [2.66, 2.66, -8.5, -3.7, -0.4], "r²SCAN+rVV10": [3.02, 3.02, -12.3, -6.9, -3.1], "optB88-vdW": [2.56, 2.56, -7.5, -2.9, 0.3], "RPBE": [0.7, 0.7, 12.4, 13.1, 13.1], "log10_prefactor": 19.7}], "SiH3N(CH3)2*": [{"step": "SiH3N(CH3)2* → SiH2N(CH3)2* + H*", "values": "as above"}, {"step": "SiH3N(CH3)2* → N(CH3)2* + SiH3*", "note": "In DFT further bonds parted beyond its top.", "rev-vdW-DF2": [-0.88, 0.52, 6.0, 7.0, 7.7], "r²SCAN+rVV10": [-0.83, 0.58, 5.3, 6.4, 7.2], "optB88-vdW": [-0.94, 0.49, 6.3, 7.2, 7.9], "RPBE": [-0.58, 0.64, 4.7, 5.9, 6.7], "bonds_at_the_saddle": "N–Si 2.43 Å", "log10_prefactor": 11.5}, {"step": "SiH3N(CH3)2* → SiH3N(CH3)2(g)", "rev-vdW-DF2": [1.5, 1.5, 1.9, 4.6, 6.5], "r²SCAN+rVV10": [1.64, 1.64, 0.4, 3.3, 5.4], "optB88-vdW": [1.41, 1.41, 2.9, 5.4, 7.1], "RPBE": [0.54, 0.54, 12.2, 13.0, 13.1], "log10_prefactor": 17.8}]}, "the_precursor_alone": {"about": "One dose and purge of the precursor on the clean face at 400 °C, in rev-vdW-DF2's simulation.", "gases_given_off_less_taken_up_per_nm2": {"MoO2Cl2(g)": -15, "MoOCl3(g)": 9.7, "MoCl4(g)": 0.076, "SiCl2(g)": 0.02, "MoOCl2(g)": 0.018}, "left_on_each_nm2": {"O*": 20, "SiCl2*": 0.14}, "one_of_its_routes": "1/12 Mo5Si3(s) + MoO2Cl2(g) → 1/4 Mo3Si(s) + 2/3 MoOCl3(g) + 4/3 O*", "steps": [{"step": "MoO2Cl2(g) → MoO2Cl2*", "values": "as above"}, {"step": "MoO2Cl2* → MoOCl2* + O*", "times": "2/3", "values": "as above"}, {"step": "MoO2Cl2* → MoO2Cl* + Cl*, with no saddle by assumption", "times": "1/3", "values": "as above"}, {"step": "MoO2Cl* → MoOCl* + O*", "times": "1/3", "values": "as above"}, {"step": "MoOCl* → MoO* + Cl*", "times": "1/3", "values": "as above"}, {"step": "MoOCl2* + Cl* → MoOCl3*", "times": "2/3", "rev-vdW-DF2": [0.74, 0.92, 3.3, 5.0, 6.2], "r²SCAN+rVV10": [0.8, 0.99, 2.6, 4.4, 5.7], "optB88-vdW": [0.72, 0.89, 3.7, 5.3, 6.5], "RPBE": [0.57, 0.72, 5.5, 6.8, 7.7], "bonds_at_the_saddle": "Mo–Cl 3.33 Å", "log10_prefactor": 13.1}, {"step": "MoOCl3* → MoOCl3(g)", "times": "2/3", "rev-vdW-DF2": [3.43, 3.43, -16.0, -9.8, -5.5], "r²SCAN+rVV10": [3.58, 3.58, -17.6, -11.2, -6.6], "optB88-vdW": [3.34, 3.34, -15.0, -9.0, -4.8], "RPBE": [1.63, 1.63, 3.2, 6.0, 8.0], "log10_prefactor": 20.3}, {"step": "MoO* → Mo(s) + O*, as at a kink, with no saddle by assumption", "times": "1/3", "values": "as above"}, {"step": "3/4 Mo5Si3(s) → 5/4 Mo3Si(s) + Si*", "times": "1/5", "reaction_energy_eV": {"rev-vdW-DF2": 0.93, "r²SCAN+rVV10": 1.01, "optB88-vdW": 0.9, "RPBE": 0.94}}, {"step": "5/3 Mo(s) + Si* → 1/3 Mo5Si3(s)", "times": "1/5", "reaction_energy_eV": {"rev-vdW-DF2": -1.21, "r²SCAN+rVV10": -1.34, "optB88-vdW": -1.14, "RPBE": -1.21}}]}, "by_thermodynamics": {"about": "Each reactant's most favourable overall reaction by itself or with the film, whatever its rate, among the calculated solids and this network's gases, by rev-vdW-DF2's free energy at 300 °C.", "MoO2Cl2": {"reaction": "11/8 Mo5Si3(s) + MoO2Cl2(g) → 21/8 Mo3Si(s) + SiO2(s) + 1/2 SiCl4(g)", "electronic energy, and free energy at 200, 300 and 400 °C with each gas at 1 bar, in eV": {"rev-vdW-DF2": [-3.89, -3.12, -2.97, -2.83], "r²SCAN+rVV10": [-4.5, -3.73, -3.59, -3.44], "optB88-vdW": [-4.11, -3.34, -3.2, -3.05], "RPBE": [-2.76, -2.0, -1.85, -1.71]}, "agreement": "The functionals agree on the sign at 300 °C, where they differ by up to 1.74 eV, or 60% of its mean size."}, "SiH3N(CH3)2": {"reaction": "0.6071 Mo5Si3(s) + SiH3N(CH3)2(g) → 1.036 MoSi2(s) + 1/4 Si3N4(s) + 2 MoC(s) + 9/2 H2(g)", "electronic energy, and free energy at 200, 300 and 400 °C with each gas at 1 bar, in eV": {"rev-vdW-DF2": [-1.51, -3.78, -4.09, -4.43], "r²SCAN+rVV10": [-1.34, -3.61, -3.93, -4.26], "optB88-vdW": [-1.42, -3.69, -4.01, -4.34], "RPBE": [-0.29, -2.55, -2.87, -3.2]}, "agreement": "The functionals agree on the sign at 300 °C, where they differ by up to 1.22 eV, or 33% of its mean size."}}, "decomposition_in_the_gas": {"method": "Single points in Gaussian bases in our DFT code, on PBE0-D3(BJ) structures, for the single steps that a search with the learned potential OrbMol-v2 found likeliest. Saddles have transition-state theory's rates, and bonds that break without one a ceiling, from rejoining at every collision. The rates are for 10 Pa of the vapour in 100 Pa of N2, and are forward ones alone, so less is lost where the products rejoin. Surfaces, chains and routes of several steps aren't counted, and can be far faster. Against 5 measured rates of silanes' and aluminium alkyls' eliminations at high pressure, the rates were off by a mean factor of 18.1 in ωB97M-V, 19.8 in PBE0-D3(BJ) and 86.0 in r²SCAN-D4. As free-energy barriers, in ωB97M-V, 8 differences between them of over 0.2 eV (0.68 on average) were 29% off, and 100% had the right sign. So ωB97M-V missed our pass mark (tenfold, with differences under 50% off and 85% right in sign). No transition metal's rate was checked, nor the slowing at low pressure. These rates aren't in the simulation.", "MoO2Cl2": {"fastest_at_400_°C": "MoO2Cl2 → MoO2Cl + Cl", "log10 of a ceiling on the calculated channels' forward rate per second at 200, 300 and 400 °C": {"ωB97M-V": [-27.8, -20.4, -15.4], "PBE0-D3(BJ)": [-28.8, -21.3, -16.1], "r²SCAN-D4": [-30.6, -22.7, -17.2], "ωB97M(2)": [-29.0, -21.4, -16.2], "CCSD(T)": [-27.8, -20.5, -15.4]}}, "SiH3N(CH3)2": {"fastest_at_400_°C": "SiH3N(CH3)2 → SiHN(CH3)2 + H2", "log10 of the calculated channels' forward rate per second at 200, 300 and 400 °C": {"ωB97M-V": [-14.8, -9.8, -6.3], "PBE0-D3(BJ)": [-13.4, -8.7, -5.3], "r²SCAN-D4": [-12.9, -8.3, -4.9], "ωB97M(2)": [-15.8, -10.6, -7.0], "CCSD(T)": [-15.0, -10.0, -6.5]}}}}, "simulated_growth": {"about": "Simulated every 25 °C. Growth is the metal's atoms a nm² in the last cycle, and counts from 0.15. It's unlimited, as in chemical vapour deposition, if it's over 30 or if a dose of the precursor by itself still deposits over a quarter as much after 200 to 1,900 s of it, on the shared steps, which lack any traps or routes that this cycle's add. That deposit may then still be changing, by tenfold or more. What one reactant deposits otherwise is named at about that share, and etching is a net loss of the metal. Such rates assume an endless supply of gas. Self-limited growth needn't be saturated, since the cycle may clear the residues that stop a reactant by itself. A window is where growth is self-limited, the metal's share of the deposit is within 9 at.% of the film's, the precursor doesn't go on depositing with its residues, and no foreign solid is named. One is named only if it's favoured at the end of every dose (in unlimited growth, of the precursor's), among the elements and the incomplete set of compounds, nearly all binary, that were calculated. The face also has to hold over one atom a nm² of each of its foreign elements, even if only in whole ligands, so a solid may be favoured within a window too. Of several, the one that gains most for each of its atoms is named, though another may be more stable. Where the cycles swing, and no solid passes that test in all of them, one that passes it in over half of them is named. All four functionals put every checked deposition from a halide, a carbonyl or RuO4 too far uphill, by about half of its enthalpy's mean size, so a lack of growth, or etching, may be false even where they agree.", "doubt": "MoOCl2 or SiO leaves as fast as its vapour pressure in the model allows at 550 to 650 °C in rev-vdW-DF2; 350 °C in r²SCAN+rVV10; 550 to 650 °C in optB88-vdW; 425 to 550 °C in RPBE. That rate is an upper bound, and the pressure can be several powers of ten off, so any etching, onset or end of growth there is unsure. Near or below the simulated amounts of O*, DFT's layers rebuild the face or react, so their saturation is unsure, and a real face may go on reacting.", "rev-vdW-DF2": {"outcomes": {"50 to 125 °C": "no growth of Mo5Si3, with solid SiO2 favoured", "150 to 250 °C": "no growth of Mo5Si3, with solid C favoured", "275 to 300 °C": "no growth of Mo5Si3, with solid SiO2 favoured", "325 °C": "no growth of Mo5Si3, with solid C favoured", "350 to 550 °C": "no growth of Mo5Si3, with solid SiO2 favoured", "575 to 650 °C": "self-limited growth, off the film's composition, with solid SiO2 favoured"}, "°C": [100, 150, 200, 250, 300, 350, 400], "Mo in a cycle": [0, 0.019, 0, 0, 0, 0, 0], "Si in a cycle": [0, 0, 0, 0, 0, 0], "Mo from the precursor alone": [0, 0.0065, 0, 0, 0, 0, 0], "where_the_layer_swings_from_cycle_to_cycle_so_that_the_last_ones'_mean_is_given": "625 °C", "at_400_°C_where_the_cycles_give_no_growth": {"left_on_each_nm2": {"O*": 20, "Si*": 18}}}, "r²SCAN+rVV10": {"outcomes": {"50 to 125 °C": "no growth of Mo5Si3, with solid SiO2 favoured", "150 to 250 °C": "no growth of Mo5Si3, with solid C favoured", "275 to 650 °C": "no growth of Mo5Si3, with solid SiO2 favoured"}, "°C": [100, 150, 200, 250, 300, 350, 400], "Mo in a cycle": [0, 0.012, 0, 0, 0, 0, 0], "Si in a cycle": [0, 0.083, 0, 0, 0, 0, 0], "Mo from the precursor alone": [0, 0.0062, 0.018, 0, 0, 0, 0], "still_changing_in_the_last_cycle": "150 to 175 °C", "at_400_°C_where_the_cycles_give_no_growth": {"left_on_each_nm2": {"O*": 20, "Si*": 18}}}, "optB88-vdW": {"°C": [100, 150, 200, 250, 300, 350, 400], "Mo in a cycle": [0, 0, 0, 0, 0, 0, 0], "Si in a cycle": [0, 0.028, 0, 0, 0, 0, 0], "Mo from the precursor alone": [0, 0, 0, 0, 0, 0, 0], "still_changing_in_the_last_cycle": "150 to 200 °C", "where_the_layer_swings_from_cycle_to_cycle_so_that_the_last_ones'_mean_is_given": "600 °C", "at_400_°C_where_the_cycles_give_no_growth": {"left_on_each_nm2": {"O*": 20, "Si*": 18}}}, "RPBE": {"outcomes": {"50 to 425 °C": "no growth of Mo5Si3, with solid SiO2 favoured", "450 to 475 °C": "self-limited growth, off the film's composition, with solid SiO2 favoured", "500 to 525 °C": "self-limited growth, off the film's composition", "550 to 650 °C": "self-limited growth, off the film's composition; a dose converts or removes nearly all of the main solid within reach, so the amounts may depend on that assumed depth"}, "°C": [100, 150, 200, 250, 300, 350, 400], "Mo in a cycle": [0.0052, 0, 0, 0, 0, 0, 0.011], "Si in a cycle": [0, 0, 0.0091, 0, 0, 0, 0.023], "Mo from the precursor alone": [0, 0, 0, 0, 0, 0, 0], "still_changing_in_the_last_cycle": "125 °C", "at_400_°C_where_the_cycles_give_no_growth": {"left_on_each_nm2": {"Si*": 14, "O*": 9.7}, "most_limiting_step": "SiO* → SiO(g), in the dose and purge of SiH3N(CH3)2. Its barrier on the bare face is 1.66 eV. Made ten times faster both ways, it raises the growth a few cycles later from 0.011 to 0.17, the most of 13 tried that pile up no residue. Over the last 20 of 200 more cycles the mean growth is 0.21 with that haste, and 0.011 without. The gas's vapour pressure may be what limits it."}}, "rev-vdW-DF2, if every adsorbate crowds every other": {"50 to 575 °C": "no growth of Mo5Si3, with solid SiO2 favoured", "600 to 650 °C": "self-limited growth, off the film's composition, with solid SiO2 favoured"}, "rev-vdW-DF2, if a metal atom can join or leave the film with one halogen, as at a kink": {"50 to 125 °C": "no growth of Mo5Si3, with solid SiO2 favoured", "150 to 250 °C": "no growth of Mo5Si3, with solid C favoured", "275 to 300 °C": "no growth of Mo5Si3, with solid SiO2 favoured", "325 °C": "no growth of Mo5Si3, with solid C favoured", "350 to 550 °C": "no growth of Mo5Si3, with solid SiO2 favoured", "575 to 650 °C": "self-limited growth, off the film's composition, with solid SiO2 favoured"}}, "one_simulated_cycle": {"about": "Cycle 11 of rev-vdW-DF2's simulation at 575 °C, on each nm². Only the largest amounts are given.", "doses": [{"dose": "MoO2Cl2", "gases_given_off_less_taken_up": {"MoO2Cl2(g)": -0.3, "SiCl2(g)": 0.19, "SiO(g)": 0.15, "MoOCl2(g)": 0.095, "MoOCl3(g)": 0.011}, "left_after_its_purge": {"O*": 20, "Si*": 17}, "change_in_solids": {"MoSi2(s)": 0.2}}, {"dose": "SiH3N(CH3)2", "gases_given_off_less_taken_up": {"H2(g)": 2.2, "SiH3N(CH3)2(g)": -1.1, "CH3NCH2(g)": 1.0, "SiO(g)": 0.32, "CO(g)": 0.024, "HCN(g)": 0.024}, "left_after_its_purge": {"O*": 20, "Si*": 18}, "change_in_solids": {}}]}, "simulated_window_up_to_400_°C": {"rev-vdW-DF2": "none", "r²SCAN+rVV10": "none", "optB88-vdW": "none", "RPBE": "none", "agreement": "No functional has one.", "rev-vdW-DF2, if every adsorbate crowds every other": "none", "rev-vdW-DF2, if a metal atom can join or leave the film with one halogen, as at a kink": "none"}}